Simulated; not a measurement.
{"formula": "Ca3Zn9In2", "space_group": "Immm", "property": "electric field gradients and quadrupole couplings", "method": {"name": "r²SCAN", "program": "dft", "known_error": "In our tests on 74 crystals, 83 quadrupole couplings of various elements lay typically 10% from the measured ones, and within 25% four times in five, though small ones can be far off."}, "notes": ["The gradients are for atoms at rest. Vzz is the tensor's principal value of largest size. A coupling is the size of eQVzz/h, for the isotope's tabulated quadrupole moment Q (Stone, IAEA, INDC(NDS)-0833, 2021). A site's number counts its element's sites in the structure's order.", "Spin–orbit coupling is left out, which can move the gradients at and beside In. In our tests it moved some heavy elements' by next to nothing, and Bi's in Bi₂Se₃ by over half."], "caution": "Some of these results are doubtful; see the notes after them.", "values": {"sites": {"Ca1": {"Vzz_1e21_V_per_m2": 1.58, "asymmetry": 0.89, "isotope": "43Ca", "quadrupole_coupling_size_MHz": 1.56, "highest_NQR_line_MHz": 0.306}, "Ca2": {"Vzz_1e21_V_per_m2": -1.15, "asymmetry": 0.42, "isotope": "43Ca", "quadrupole_coupling_size_MHz": 1.13, "highest_NQR_line_MHz": 0.238}, "Zn1": {"Vzz_1e21_V_per_m2": -1.6, "asymmetry": 0.17, "isotope": "67Zn", "quadrupole_coupling_size_MHz": 4.72, "highest_NQR_line_MHz": 1.41}, "Zn2": {"Vzz_1e21_V_per_m2": -1.39, "asymmetry": 0.95, "isotope": "67Zn", "quadrupole_coupling_size_MHz": 4.09, "highest_NQR_line_MHz": 1.09}, "Zn3": {"Vzz_1e21_V_per_m2": 1.71, "asymmetry": 0.65, "isotope": "67Zn", "quadrupole_coupling_size_MHz": 5.04, "highest_NQR_line_MHz": 1.41}, "In": {"Vzz_1e21_V_per_m2": -5.81, "asymmetry": 0.54, "Vzz_axis": "along c", "isotope": "115In", "quadrupole_coupling_size_MHz": 109, "highest_NQR_line_MHz": 17.7}}}, "structure": {"cell": {"a": 4.408, "b": 9.305, "c": 13.283}, "sites": [["Ca", "2a", 0, 0, 0], ["Ca", "4i", 0, 0, 0.2964], ["Zn", "2d", 0.5, 0, 0.5], ["Zn", "8l", 0, 0.2777, 0.1423], ["Zn", "8l", 0, 0.3638, 0.3312], ["In", "4h", 0, 0.1991, 0.5]], "relaxed_in": "r²SCAN", "starting_structure": "a calculated one from the Alexandria database"}, "ground_state": {"method": "r²SCAN", "program": "dft", "energy_above_hull_meV_per_atom": 56, "magnetic_order": "none"}, "notes_on_the_results": {"notes": ["By Löwdin's projections, In's p orbital along the axis of Vzz holds 1.15 electrons, and the two across it 1.06 each on average. These counts move charge from anions to cations, so they compare only between sites with like neighbours, and to about 0.03 electron. In our tests an imbalance of under 0.2 electron followed the gradient poorly.", "At Ca1, Ca2, Zn1, Zn2 and Zn3, a coarser mesh of k-points may change the gradient by up to a quarter, or by 0.04 × 10²¹ V/m² where it is small.", "Where the asymmetry is near 1, Vzz's sign and axis say little."]}, "run_times": {"this_property": ["r²SCAN single point with electric field gradients, 2 runs (14 atoms): 12 s (324 k-points) and 22 s (675 k-points) on 16 vCPUs (AMD EPYC).", "r²SCAN single point (14 atoms, 324 k-points): 18 s on 16 vCPUs (AMD EPYC).", "Together these used 14 vCPU-minutes."]}}